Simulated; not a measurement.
{"defect": "interstitial H", "place": "0.8 Å into the amorphous Al₂O₃ from interface 2, the lower (001) face of Si under Al₂O₃", "stack": "Al₂O₃ on Si(001)", "series": ["interstitial H in a stack of Al₂O₃ on Si(001), by its depth at interface 2, the lower (001) face of Si under Al₂O₃"], "model": "The clean cell has 255 atoms and is 10.9 × 10.9 Å in the plane. It repeats 17 Å of Si and 15 Å of amorphous Al₂O₃, with no vacuum. The cell is a periodic stack of 17 Å of Si(001), at its own r²SCAN lattice in the plane, and 15 Å of amorphous Al₂O₃, of about 3.2 g/cm³. The channel's two faces have 24 Si–O and 4 Si–H bonds, and 2 Si–Si between their own atoms. The film has just enough oxygen to close every shell. The learned potentials NEP89 and PET-MAD melted the film and cooled it over about 110 ps, with restraints that kept the faces' chosen bonds, the layers and a small dipole, and kept it from crystallising. It was chosen from several such quenches for a clean gap and a weak field in the channel, in r²SCAN. r²SCAN made and undid 12 defects in it, to let it settle, and relaxed its atoms and its period. A real interface has many local structures, and this is only one model. The disorder of so small a cell leaves a built-in field of about 0.7 V/nm in the film, in HSE06, which shifts its levels with depth.", "method": "Plane-wave PAW DFT in our DFT code, with waves that fade out about a cutoff of 510 eV and end at 561, the one k-point (¼, ¼, ¼) and 0.01 eV of Gaussian smearing. The meta-GGA r²SCAN and the screened hybrid HSE06 each relaxed all the atoms, at a fixed lattice. The learned potential PET-MAD, which knows no charge, relaxed 70 starts near this site and proposed 32 forms. Rough neutral single points, and then the relaxed states' orbitals, suggested which charges could be stable with the Fermi level between about -1.6 and 2.1 eV on HSE06's scale below. No charge past ±4 was tried, nor past ±2 in a cell that differs from the clean one only by an O atom or an added H. r²SCAN relaxed the likeliest forms, and some that were built by rule, with the charge +1, 0 or −1. In each charge that it held, it also relaxed any new form among the lowest two that another learned potential found from those forms and 32 or more distortions. That search had two rounds, whose starts and forms are counted together, repeats included. The second had more and other distortions, and handed up to twice as many forms to r²SCAN. In the end each charge's Gaussian was moved across the layers from the defect's centre, by its fitted dipole over that charge and by 4 Å at most. The dipole was fitted again there, and that correction is the one used unless it gave a lower energy. The forms were then ranked again. HSE06 relaxed the lowest of them and further starts, with the charge +1, 0 or −1. Each charge's lowest state was then solved again, in every functional, with a free spin and a search for lower electronic states. A charge counts only if it stays at the defect. Its periodic images are removed by this study's own solution of Komsa and Pasquarello's model, with a Gaussian charge and a fitted dipole between layers of calculated permittivity, lined up at the far atoms. As a check, HSE06 relaxed each state again in a cell of twice the area, without that search. A layer's band edges are calculated apart, in the same functional on a k-mesh, and lined up by the potential at its inner atoms. They are the bulk material's, and lack a thin layer's confinement, though a monolayer's are those of the lone sheet. A crystal's have r²SCAN's shift from spin–orbit coupling, which nothing else has, and a glass's lie in the tails of its bands. No energy has vibrations or temperature.", "known_errors": "Against 10 measured levels of dangling bonds at Si and SiC under SiO₂, HSE06 was 0.58 eV off on average (28% of the gap). That failed our check, as it did no better between like cases than predicting no change. On Si its +1/0 levels were on average 0.31 eV too low (28%), and its 0/−1 levels 0.13 eV too high (12%). On SiC those of a C adatom over a second-layer C, which may not be the measured centre, were 2.01 eV too high (62%). Against 46 measured levels of main-group defects in bulk crystals, placed in the middle of such stacks' channels, HSE06 gave a value for 43, and was 0.13 eV off on average (7% of the gap). That missed our marks, but beat predicting no change between like cases. Against 24 measured levels of transition metals placed likewise, HSE06 was 0.18 eV off on average (13% of the gap). That passed our check. Against 9 measured levels in insulators, which are less surely assigned, HSE06 gave a value for 7, and was 0.54 eV off on average (8% of the insulator's calculated gap), mostly too low. That missed our marks, but beat predicting no change between like cases. Against 36 measured valence offsets at insulators, HSE06 was 0.73 eV off on average (36% of their size), mostly too low. That missed our marks, but beat predicting no change between like cases. HSE06's isotropic hyperfine couplings were a median of 22% from 9 measured ones. That missed our marks, but beat predicting no change between like cases. This stack's HSE06 barrier for holes from Si into amorphous Al₂O₃, as a mean over its interfaces, is 0.44 eV (14%) under the median of 4 laboratories' measurements, which span 0.8 eV. This stack's HSE06 barrier for electrons from the valence edge of Si into amorphous Al₂O₃, as a mean over its interfaces, is 0.74 eV (22%) under the median of 2 laboratories' measurements. A 4×4 k-mesh moved r²SCAN's formation energies of seven defects by up to 0.03 eV (about 1%) in a stack on Si that is 12 Å wide, and a Si vacancy's by 0.18 eV (about 5%) in one of 11 Å. The search for forms had one round unless the method says two, and it can miss a lower one, above all in a glass. After one round, a harder search put some charge over 0.1 eV lower in r²SCAN in 18 of 70 random defects, by 0.55 eV on average (19% of those formation energies) and up to 1.3. After two, a third round did so in 8 of 50 others, by 0.47 eV on average (23% of those formation energies) and up to 1.0. A state with fewer than two unpaired electrons had our DFT code's light search for lower electronic states, and its standard one lowered none of 180 such states. In 139 defects, VASP's r²SCAN levels on the same structures differed by 0.02 eV on average (0.8% of the first layer's HSE06 gap).", "notes": ["In HSE06's charge 0 one of the stack's own H atoms has left its bond (Si2–H120) to form H₂, which makes another defect. Its energy and levels include that reaction.", "The defect may have further levels in its own layer's wider gap, since a charge whose orbital lies in the bands of Si can't be kept on it here.", "In charge −1 it lies 0.8 Å into the Si from interface 2, the lower (001) face of Si under Al₂O₃.", "At a level outside the gap of Si, one of the two charges would in time give its carrier to those bands. It stays at the defect here, since this thin cell's gap is wider or its own atoms hold it."], "conventions": "Edges, levels and orbitals count from each functional's own valence edge of Si, where that layer comes nearest to the defect. A formation energy has the Fermi level there, and exchanges atoms with H₂ molecules. Atoms keep their numbers in the clean stack. The near atoms' places count from the defect's centre, with z across the layers. Each is at its periodic image nearest that, so a bond may cross the cell's edge. An IAO charge is an atom's charge in our DFT code's intrinsic atomic orbitals. A distortion includes any shift of whole layers against each other, which so small a cell can exaggerate.", "band_edges_eV": {"HSE06": {"Si": {"valence": 0.0, "conduction": 1.13}, "amorphous Al₂O₃": {"valence": -3.36, "conduction": 2.07}}, "HISS": {"Si": {"valence": 0.0, "conduction": 1.41}, "amorphous Al₂O₃": {"valence": -3.82, "conduction": 2.69}}, "TASK": {"Si": {"valence": 0.0, "conduction": 1.0}, "amorphous Al₂O₃": {"valence": -3.05, "conduction": 3.07}}, "r²SCAN": {"Si": {"valence": 0.0, "conduction": 0.76}, "amorphous Al₂O₃": {"valence": -2.77, "conduction": 1.61}}, "G₀W₀ from HSE06, in the bulk crystal, on HSE06's scale, with no like correction to the defect's levels": {"known_error": "G₀W₀'s edges aren't shown to be better than the hybrids'. It has no vertex terms or vibrations, its gap of Si is 1.41 eV, or 26% over the 1.12 measured at room temperature, and a start from r²SCAN made seven crystals' gaps 6 to 15% narrower.", "Si": {"valence": -0.55, "conduction": 0.86}}}, "lowest held charges as the Fermi level rises through the gap of Si": {"HSE06": ["+1", "−1"], "HISS": ["+1", "−1"], "TASK": ["−1"], "r²SCAN": ["−1"]}, "charge_transition_levels": [{"charges": "+1/0", "eV": {"HSE06": 1.29, "HISS": 1.49, "TASK": 0.75, "r²SCAN": 0.87}, "against Si": {"over the conduction edge": ["HSE06", "HISS", "r²SCAN"], "in the gap": ["TASK"]}, "in_HSE06": {"both_charges_can_be_the_lowest": false, "mass_weighted_distortion_angstrom_root_u": 4.0, "note": "The two charges differ in their bonds, so the distortion and any relaxation energy include that rebonding, which may have a barrier.", "from the edges of Si, eV": {"over_valence": 1.29, "under_conduction": -0.17}, "from the edges of amorphous Al₂O₃, eV": {"over_valence": 4.66, "under_conduction": 0.78}, "at the fixed atoms of charge 0": {"vertical_level_eV": -0.07, "relaxation_energy_eV": 1.36}, "eV in a cell of twice the area": 1.28}}, {"charges": "+1/−1", "eV": {"HSE06": 0.29, "HISS": 0.46, "TASK": -0.28, "r²SCAN": -0.05}, "against Si": {"in the gap": ["HSE06", "HISS"], "under the valence edge": ["TASK", "r²SCAN"]}, "in_HSE06": {"both_charges_can_be_the_lowest": true, "mass_weighted_distortion_angstrom_root_u": 11.5, "that without the shift of the whole Si against the rest": 10.3, "note": "The two charges differ in their bonds, so the distortion and any relaxation energy include that rebonding, which may have a barrier.", "from the edges of Si, eV": {"over_valence": 0.29, "under_conduction": 0.83}, "from the edges of amorphous Al₂O₃, eV": {"over_valence": 3.66, "under_conduction": 1.78}, "eV in a cell of twice the area": 0.3}}, {"charges": "0/−1", "eV": {"HSE06": -0.7, "HISS": -0.56, "TASK": -1.31, "r²SCAN": -0.97}, "against Si": {"under the valence edge": ["HSE06", "HISS", "TASK", "r²SCAN"]}, "in_HSE06": {"both_charges_can_be_the_lowest": false, "mass_weighted_distortion_angstrom_root_u": 11.3, "that without the shift of the whole Si against the rest": 9.9, "note": "The two charges differ in their bonds, so the distortion and any relaxation energy include that rebonding, which may have a barrier.", "from the edges of Si, eV": {"over_valence": -0.7, "under_conduction": 1.83}, "from the edges of amorphous Al₂O₃, eV": {"over_valence": 2.66, "under_conduction": 2.78}, "eV in a cell of twice the area": -0.67}}], "U = E(q+1) + E(q−1) − 2E(q), in eV, by q": {"0": {"HSE06": -2.0, "HISS": -2.05, "TASK": -2.06, "r²SCAN": -1.84}}, "charge_states": [{"charge": "+1", "formation_energy_eV": {"HSE06": 0.06, "HISS": -0.09, "r²SCAN": 0.38}, "in_HSE06": {"net_spin_moment_mu_B": 0, "atoms": [{"atom": "H256", "bonds_angstrom": {"O123": 0.999}, "iao_charge": 0.4}], "new_bonds_angstrom": {"O123–H256": 1.0}, "largest_move_of_a_host_atom_angstrom": {"within 5 Å": 0.47, "beyond": 0.09}, "included_correction_for_periodic_images_eV": 0.06, "near_atoms_angstrom": {"H120": [0.16, 1.35, 0.32], "Al145": [-0.46, 0.1, -2.3], "H256": [1.2, -2.08, -0.17], "O147": [-1.53, 1.27, -1.42], "Si2": [-0.62, 2.01, 1.4], "O217": [1.27, -0.12, -2.39], "O123": [2.12, -1.71, -0.3], "O122": [-0.38, -2.72, 0.17], "O119": [-2.72, -1.02, -0.18], "O176": [-1.36, -1.39, -2.3], "Al163": [-1.72, -2.39, -0.86], "Si9": [-1.75, 0.39, 2.68], "Al182": [-3.19, 0.63, -1.08], "Si5": [2.82, -1.68, 1.34], "Al160": [2.25, -1.62, -2.21], "O116": [-1.74, 3.05, 0.76], "Si1": [-3.33, -0.71, 1.36]}}, "change of HSE06's formation energy in a cell of twice the area, eV": 0.02, "higher_forms_without_the_electronic_search": {"HSE06": [{"eV_higher": 0.33, "net_spin_moment_mu_B": 0, "new_bonds_angstrom": {"Si5–H256": 1.66, "Si12–H256": 1.59}, "broken_bonds_angstrom": {"Si5–Si12": 3.12}}], "r²SCAN": [{"eV_higher": 0.12, "net_spin_moment_mu_B": 0, "new_bonds_angstrom": {"O122–H256": 1.01}}, {"eV_higher": 0.15, "net_spin_moment_mu_B": 0, "new_bonds_angstrom": {"O122–H256": 1.0}}, {"eV_higher": 0.2, "net_spin_moment_mu_B": 0, "new_bonds_angstrom": {"Si5–H256": 1.66, "Si12–H256": 1.6}, "broken_bonds_angstrom": {"Si5–Si12": 3.14}}, {"eV_higher": 0.67, "net_spin_moment_mu_B": 0, "new_bonds_angstrom": {"Si2–H256": 1.65, "Si9–H256": 1.62}, "broken_bonds_angstrom": {"Si2–Si9": 3.08}}, {"eV_higher": 0.8, "net_spin_moment_mu_B": 0, "new_bonds_angstrom": {"H120–H256": 0.75}, "broken_bonds_angstrom": {"Si2–H120": 3.27}}]}}, {"charge": "0", "formation_energy_eV": {"HSE06": 1.35, "HISS": 1.4, "r²SCAN": 1.26}, "in_HSE06": {"net_spin_moment_mu_B": 1, "atoms": [{"atom": "H256", "bonds_angstrom": {"H120": 0.761}, "iao_charge": 0.02}, {"atom": "Si2", "bonds_angstrom": {"O116": 1.652, "Si10": 2.322, "Si9": 2.347}, "bond_angles_degrees": [109.7, 110.8, 112.2], "iao_charge": 0.5, "iao_charge_in_the_clean_stack": 0.67}, {"atom": "H120", "bonds_angstrom": {"H256": 0.761}, "iao_charge": 0.04, "iao_charge_in_the_clean_stack": -0.13}], "new_bonds_angstrom": {"H120–H256": 0.76}, "broken_bonds_angstrom": {"Si2–H120": 3.29}, "largest_move_of_a_host_atom_angstrom": {"within 5 Å": 2.1, "beyond": 0.09}, "hirshfeld_spins": {"Si2": 0.5}, "hyperfine_couplings_MHz": [{"atom": "Si2", "isotope": "Si-29", "isotropic": -398.5, "principal_values": [-527.8, -335.6, -332.1]}, {"atom": "Si10", "isotope": "Si-29", "isotropic": -33.4, "principal_values": [-47.4, -27.5, -25.4]}, {"atom": "O116", "isotope": "O-17", "isotropic": -25.1, "principal_values": [-37.7, -19.1, -18.5]}, {"atom": "Si20", "isotope": "Si-29", "isotropic": -28.9, "principal_values": [-37.3, -25.4, -24.0]}], "included_correction_for_periodic_images_eV": 0.0, "near_atoms_angstrom": {"H256": [0.0, 0.0, 0.0], "H120": [0.32, -0.66, -0.2], "Al145": [-0.42, 0.07, -2.19], "O147": [-1.51, 1.27, -1.34], "Si2": [-0.69, 2.03, 1.41], "O217": [1.3, -0.14, -2.48], "O122": [-0.63, -2.8, 0.29], "O123": [2.52, -1.5, -0.4], "O119": [-2.79, -1.01, -0.19], "O176": [-1.37, -1.4, -2.28], "Al163": [-1.81, -2.41, -0.85], "Si9": [-1.77, 0.38, 2.68], "Al182": [-3.19, 0.63, -1.06], "Si5": [2.85, -1.66, 1.18], "Al160": [2.31, -1.64, -2.13], "O116": [-1.81, 3.09, 0.81], "Si1": [-3.37, -0.71, 1.37], "Si10": [0.94, 3.14, 2.63]}}, "change of HSE06's formation energy in a cell of twice the area, eV": 0.0, "higher_forms_without_the_electronic_search": {"HSE06": [{"eV_higher": 0.18, "net_spin_moment_mu_B": 1, "new_bonds_angstrom": {"Si2–H256": 1.49}, "broken_bonds_angstrom": {"Si2–Si9": 3.11}}], "r²SCAN": [{"eV_higher": 0.08, "net_spin_moment_mu_B": 1, "new_bonds_angstrom": {"H120–H256": 0.75}, "broken_bonds_angstrom": {"Si2–H120": 3.24}}, {"eV_higher": 0.16, "net_spin_moment_mu_B": 1, "new_bonds_angstrom": {"Si2–H256": 1.5}, "broken_bonds_angstrom": {"Si2–Si9": 3.1}}]}}, {"charge": "−1", "formation_energy_eV": {"HSE06": 0.65, "HISS": 0.84, "r²SCAN": 0.29}, "in_HSE06": {"net_spin_moment_mu_B": 0, "atoms": [{"atom": "H256", "bonds_angstrom": {"Si2": 1.498}, "iao_charge": -0.12}, {"atom": "Si2", "bonds_angstrom": {"H120": 1.469, "H256": 1.498, "Si10": 2.309, "Si9": 2.35}, "bond_angles_degrees": [98.2, 102.3, 103.4, 111.7, 113.0, 124.2], "iao_charge": 0.28, "iao_charge_in_the_clean_stack": 0.67}, {"atom": "O116", "bonds_angstrom": {"Si3": 1.627, "Al253": 1.748}, "bond_angles_degrees": [134.4], "iao_charge": -0.93, "iao_charge_in_the_clean_stack": -0.89}, {"atom": "Al132", "bonds_angstrom": {"O236": 1.83, "O164": 1.852, "O178": 1.901, "O198": 1.904, "O201": 1.946}, "iao_charge": 1.3, "iao_charge_in_the_clean_stack": 1.29}, {"atom": "O186", "bonds_angstrom": {"Al212": 1.76, "Al174": 1.781, "Al168": 2.159}, "bond_angles_degrees": [87.1, 110.7, 162.2], "iao_charge": -0.9, "iao_charge_in_the_clean_stack": -0.9}, {"atom": "O152", "bonds_angstrom": {"Al145": 1.742, "Al162": 1.824, "Al172": 1.841}, "bond_angles_degrees": [94.6, 110.8, 142.3], "iao_charge": -0.91, "iao_charge_in_the_clean_stack": -0.87}, {"atom": "Al253", "bonds_angstrom": {"O116": 1.748, "O247": 1.773, "O165": 1.823, "O147": 1.854}, "bond_angles_degrees": [98.4, 102.3, 108.6, 114.9, 116.4, 116.7], "iao_charge": 1.37, "iao_charge_in_the_clean_stack": 1.37}, {"atom": "O227", "bonds_angstrom": {"Al181": 1.771, "Al226": 1.775, "Al162": 1.944}, "bond_angles_degrees": [105.8, 115.4, 135.7], "iao_charge": -0.9, "iao_charge_in_the_clean_stack": -0.88}], "new_bonds_angstrom": {"Si2–H256": 1.5, "O116–Al253": 1.75}, "broken_bonds_angstrom": {"Si2–O116": 3.13, "Al132–O186": 2.41, "O152–Al253": 3.04, "O227–Al253": 3.26}, "largest_move_of_a_host_atom_angstrom": {"within 5 Å": 1.08, "beyond": 0.38}, "included_correction_for_periodic_images_eV": 0.04, "near_atoms_angstrom": {"H120": [0.14, 1.65, 0.02], "H256": [1.14, 0.29, 1.6], "Si2": [0.12, 1.39, 1.46], "Al145": [-0.52, 0.19, -2.33], "O147": [-1.58, 1.3, -1.37], "O217": [1.22, -0.1, -2.36], "O122": [-0.55, -2.78, 0.22], "O119": [-2.75, -1.04, -0.22], "O123": [2.55, -1.5, -0.38], "O176": [-1.4, -1.33, -2.34], "Al163": [-1.74, -2.38, -0.93], "Si9": [-1.65, 0.35, 2.6], "Al160": [2.21, -1.6, -2.09], "Al182": [-3.22, 0.61, -1.09], "Si5": [2.9, -1.63, 1.19], "Si1": [-3.3, -0.73, 1.33], "Al253": [-1.5, 3.15, -1.5], "O152": [-0.36, 1.31, -3.65], "O116": [-1.76, 3.54, 0.18], "Al172": [1.48, 1.4, -3.54], "Si10": [1.06, 3.14, 2.65], "O165": [0.02, 3.8, -2.27], "Si3": [-2.95, 4.28, 1.01], "O247": [-2.77, 3.93, -2.47], "Al162": [-0.93, 1.64, -5.35], "Al226": [0.04, 4.14, -4.08], "O227": [-1.43, 3.42, -4.75], "O198": [-2.2, 0.5, -5.87], "Al181": [-2.95, 4.22, -4.3], "O201": [-3.43, -1.56, -6.98], "O178": [-1.16, -0.51, -7.93], "Al132": [-2.9, 0.2, -7.62], "Al212": [-1.03, 3.19, -8.22], "O236": [-4.02, 1.64, -7.76], "Al174": [-0.52, 0.5, -9.2], "O186": [-1.73, 1.78, -9.01], "O164": [-3.52, -0.59, -9.18], "Al168": [-3.58, 2.89, -9.08]}}, "change of HSE06's formation energy in a cell of twice the area, eV": 0.03, "higher_forms_without_the_electronic_search": {"r²SCAN": [{"eV_higher": 0.76, "net_spin_moment_mu_B": 0, "new_bonds_angstrom": {"Al145–H256": 1.66}}, {"eV_higher": 0.99, "net_spin_moment_mu_B": 0, "new_bonds_angstrom": {"Si2–Si3": 2.42, "O116–Al253": 1.74, "H120–H256": 0.75}, "broken_bonds_angstrom": {"Si2–H120": 3.47, "Si3–O116": 2.99, "Al132–O186": 2.44, "O152–Al253": 2.56}}, {"eV_higher": 1.38, "net_spin_moment_mu_B": 0, "new_bonds_angstrom": {"Si5–H256": 1.53}, "broken_bonds_angstrom": {"Si5–Si8": 2.72}}, {"eV_higher": 1.69, "net_spin_moment_mu_B": 0, "new_bonds_angstrom": {"Si9–H256": 1.55}, "broken_bonds_angstrom": {"Si9–Si17": 2.95}}, {"eV_higher": 1.85, "net_spin_moment_mu_B": 0, "new_bonds_angstrom": {"Si5–H256": 1.52}, "broken_bonds_angstrom": {"Si5–Si13": 3.01}}, {"eV_higher": 1.97, "net_spin_moment_mu_B": 0, "new_bonds_angstrom": {"Si12–H256": 1.62}}]}}], "agreement_of_the_functionals": {"formation_energies_of_one_sign": "2 of 3"}, "run_times": ["r²SCAN relaxation in our DFT code, 41 runs (255 to 256 atoms): 63 to 605 s each on 16 vCPUs (AMD EPYC, AMD EPYC 9755, AMD EPYC 9R45, Intel Xeon, Intel Xeon 6975P-C).", "search of the defect's forms with the learned potential PET-MAD, 2 runs (256 atoms): 319 to 484 s each on 16 vCPUs (AMD EPYC, Intel Xeon).", "r²SCAN single point with a search for lower states in our DFT code, 5 runs (255 to 256 atoms): 104 to 575 s each on 16 vCPUs (AMD EPYC, Intel Xeon).", "r²SCAN rough single points on the proposed forms in our DFT code, 8 runs (256 atoms): 67 to 414 s each on 16 vCPUs (AMD EPYC, Intel Xeon).", "relaxations with a learned potential, and not DFT, 6 runs (256 atoms): 8 to 18 s each on one shared H100.", "HSE06 relaxation in our DFT code, 6 runs (255 to 256 atoms): 289 to 1,064 s each on 16 vCPUs (AMD EPYC, AMD EPYC 9755, Intel Xeon).", "HSE06 single point with a search for lower states in our DFT code, 5 runs (255 to 256 atoms): 433 to 1,377 s each on 32 vCPUs (AMD EPYC, AMD EPYC 9755, Intel Xeon).", "HISS single point with a search for lower states in our DFT code, 4 runs (255 to 256 atoms): 512 to 1,689 s each on 32 vCPUs (AMD EPYC, AMD EPYC 9755, Intel Xeon).", "TASK single point with a search for lower states in our DFT code, 4 runs (255 to 256 atoms): 87 to 337 s each on 16 vCPUs (AMD EPYC, Intel Xeon).", "HSE06 relaxation in our DFT code (510 atoms): 31 s on one H200.", "HSE06 relaxation in our DFT code, 3 runs (511 atoms): 655 to 2,667 s each on 60 vCPUs (AMD EPYC, Intel Xeon)."]}